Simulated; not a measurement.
{"formula": "WSeS", "space_group": "P-6m2", "property": "point defect", "of": {"defect": "interstitial S"}, "method": {"name": "r²SCAN+rVV10 supercell at one k-point, searched from several starting structures in PBEsol, corrected for its size, and set against HSE06's band edges", "program": "VASP 6.6.1, with our DFT code for the band edges and the permittivity, and pydefect 0.10.1 for the correction", "known_error": "This sort of defect wasn't checked systematically, but donors' levels deeper than 0.1 eV were 0.4 eV from measured ones on average, and anion vacancies' 0.6 eV; formation energies were 0.5 eV off for Schottky and Frenkel pairs, nearly all in halides, and a like calculation of neutral oxygen vacancies was 0.8 eV off."}, "notes": ["Charges from 0 to −2 were calculated, in a supercell of 54 atoms whose images lie 9.7 Å apart. There, at one mean-value k-point, away from Γ, VASP relaxed nine defect structures with PBEsol, and then, with r²SCAN+rVV10, the best at each charge that the defect held. A relaxation stops, often at its first step in the second functional, once it is predicted to gain under 4 meV more in the first or 8 meV in the second, and that gain is counted. One that runs out of steps may have up to 50 meV left. The size correction (after Kumagai and Oba) uses a static permittivity of 6.0 to 14.1 by axis.", "Only its likeliest places were calculated, so a lower one may have been missed. Only the nearest neighbours are listed, so longer bonds may be left out.", "The remaining notes are on the crystal's structure and ground state.", "With spin–orbit coupling a gap in r²SCAN+rVV10 is usually too narrow, so it needn't be nearer the real one than the gap without."], "caution": "Some of these results are doubtful; see the notes after them.", "structure": {"cell": {"a": 3.232, "c": 12.826}, "sites": [["W", "1a", 0, 0, 0], ["W", "1d", "1/3", "2/3", 0.5], ["Se", "2g", 0, 0, 0.3682], ["S", "2h", "1/3", "2/3", 0.1203]], "relaxed_in": "r²SCAN+rVV10", "starting_structure": "a calculated one from the Alexandria database"}, "values": {"host_band_gap_eV": 1.18, "stable_charges": [0], "further_charges_may_be_stable": true, "transition_levels": [], "formation_energy_with_fermi_level_at_valence_band_top_eV": {"0": 3.69, "-1": 5.44, "-2": 6.56}, "formation_energy_with_fermi_level_in_mid_gap_eV": 3.69, "growth_for_these_energies": {"favours_the_defect": "most", "chemical_potentials_from_elements_at_0_K_eV": {"S": -0.45}, "in_equilibrium_with": ["the phases into which the crystal would decompose, in its place", "elemental Se", "solid WS₂ from the Materials Project", "solid WSe₂ from the Materials Project"]}, "opposite_growth": {"chemical_potentials_from_elements_at_0_K_eV": {"S": -1.38}, "in_equilibrium_with": ["the phases into which the crystal would decompose, in its place", "elemental W", "solid WS₂ from the Materials Project"], "adds_to_formation_energy_eV": 0.92}}, "ground_state": {"method": "r²SCAN+rVV10", "program": "our DFT code", "energy_above_hull_meV_per_atom": 13, "magnetic_order": "none"}, "notes_on_the_results": {"notes": ["Aligned by the mean electrostatic potential, HSE06's valence-band top lies 0.21 eV below r²SCAN+rVV10's, and its conduction-band bottom 0.10 eV above r²SCAN+rVV10's, whose gap is 0.87 eV with the supercell's settings. These values leave out spin–orbit coupling, which narrows the ground state's gap by 0.11 eV. Unless it is said below, a deep level stays put while those edges move, so its depth changes by that edge's shift.", "The defect is neutral at every Fermi level, with no level in the gap. No negative state was found to be stable in the gap (though the crossing (0/−2) lies only 0.26 eV inside the conduction band).", "At a charge of 0, it has 1 S at 1.94 Å and 1 Se at 2.44 Å.", "At a charge of −2 it or the atoms near it can rearrange, but the best such structure that was found misses being stable by 0.52 eV where it comes nearest: it has 3 S at 2.55 Å and 3 Se at 2.63 Å.", "These energies put the crystal 13 meV per atom above its competing phases of other formulas, which is within the functional's error, so it is taken as level with them, which narrows the chemical potentials' range or fixes them. From its element at 0 K, whatever else that would form, it costs 0.45 eV less.", "At a charge of 0 at least one starting structure didn't settle, or rearranged the whole cell, and is left out. No run was made at a positive charge, since the search stops where PBEsol shows no level of the defect's own for more holes, so such a state isn't ruled out.", "The remaining notes are on the crystal's structure and ground state.", "The crystal's relaxation began in space group P3m1 with 6 atoms in the primitive cell, and ended within 0.03 Å of the higher symmetry of space group P-6m2.", "At its size, the gap in r²SCAN+rVV10 is typically 20 to 40% too narrow, by our tests, and can be under half the real one."]}, "run_times": {"this_property": ["Our DFT code, r²SCAN single point, 2 runs (6 atoms): 5 s (98 k-points) and 6 s (432 k-points) on 4 vCPUs (AMD EPYC).", "Our DFT code, r²SCAN single point with band energies, 3 runs (6 atoms): from 6 s (243 k-points, bands at 4 k-points) to 14 s (300 k-points, bands at 124 k-points) on 4 vCPUs (AMD EPYC), summing to 28 s.", "Our DFT code, HSE06 single point with band energies (6 atoms, 243 k-points, bands at 1 k-point): 45 s on 16 vCPUs (AMD EPYC).", "Our DFT code, HSE06 single point (6 atoms, 243 k-points): 25 s on 16 vCPUs (AMD EPYC).", "Our DFT code, r²SCAN DFPT Γ-point phonons, permittivity and Born charges with their ground state (6 atoms, 300 k-points, further k-points of its own for the field's response): 20 s on 16 vCPUs (AMD EPYC).", "pydefect, finite-size charge corrections, 6 runs: 2 to 3 s each on 4 vCPUs (Intel Xeon), summing to 16 s.", "Its runs, timed or not, include those on the perfect crystal, and any on an element, but not those behind its hull of competing phases."]}}